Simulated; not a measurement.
{"formula": "Ba4SnAt4", "space_group": "C2/m", "property": "Mössbauer parameters", "of": {"nucleus": "119Sn"}, "method": {"name": "r²SCAN+rVV10", "program": "dft", "known_error": "In our tests its isomer shifts missed 27 measured ones by 0.12 mm/s on average, and its splittings were typically a quarter off, and too large for tin(II)."}, "notes": ["The parameters are for atoms at rest. Velocities are for the γ ray of 23.87 keV. The splitting has the sign of eQVzz, for the excited level's tabulated quadrupole moment Q of −132 mb (Stone, IAEA, INDC(NDS)-0833, 2021).", "The isomer shift is against CaSnO₃ or SnO₂, from the density at the nucleus by a straight line that is fitted to the measured shifts of 27 sites. How well it ranks similar crystals hasn't been tested.", "Spin–orbit coupling is left out, which can move the gradients at and beside Sn and At. In our tests it moved some heavy elements' by next to nothing, and Bi's in Bi₂Se₃ by over half.", "The remaining notes are on the crystal's structure and ground state.", "Nearly all the compounds of At from which the hull is built are copies of like elements' compounds, so a missing competing phase is likelier than usual.", "Spin–orbit coupling, left out unless a result names it, is strong in At. In our r²SCAN tests it raised four astatides' formation energies by 0.2 eV per At atom, lowered KAtF₄'s by as much, and narrowed the astatides' gaps by up to 0.9 eV."], "caution": "The crystal's structure or ground state is in some doubt; see the notes after the results.", "structure": {"cell": {"a": 16.653, "b": 5.122, "c": 12.107, "beta": 118.59}, "sites": [["Ba", "4i", 0.1826, 0, 0.287], ["Ba", "4i", 0.4097, 0, 0.0938], ["Sn", "2a", 0, 0, 0], ["At", "4i", 0.195, 0, 0.7885], ["At", "4i", 0.3984, 0, 0.5817]], "relaxed_in": "r²SCAN+rVV10", "starting_structure": "a guess, made by putting other elements into another crystal's structure, with its cell estimated from like compounds, by learned potentials and a fit to DFT's volumes"}, "values": {"sites": {"Sn": {"isomer_shift_mm_per_s": 1.95, "quadrupole_splitting_mm_per_s": -0.26, "Vzz_1e21_V_per_m2": 3.08, "asymmetry": 0.11, "Vzz_axis": "at 76° to its shortest bond (to Ba)"}}}, "ground_state": {"method": "r²SCAN+rVV10", "program": "dft", "energy_above_hull_meV_per_atom": 11, "magnetic_order": "none"}, "notes_on_the_results": {"notes": ["By Löwdin's projections, Sn's valence shell holds 1.39 s and 3.41 p electrons, of which the p orbital along the axis of Vzz holds 1.14 electrons, and the two across it 1.13 each on average. These counts move charge from anions to cations, so they compare only between sites with like neighbours, and to about 0.03 electron. In our tests an imbalance of under 0.2 electron followed the gradient poorly. In a few test crystals an s electron was worth about +3.6 mm/s of shift, and a p electron −0.4.", "The remaining notes are on the crystal's structure and ground state.", "In r²SCAN+rVV10, a gap as narrow as this crystal's is often half the real one, or less."]}, "run_times": {"this_property": ["r²SCAN+rVV10 single point with electric field gradients (9 atoms, 108 k-points): 39 s on 16 vCPUs (Intel Xeon).", "r²SCAN+rVV10 single point (9 atoms, 108 k-points): 27 s on 16 vCPUs (Intel Xeon).", "Together these used 18 vCPU-minutes."]}}